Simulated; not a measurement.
{"material": "amorphous Nb₀.₆Zr₀.₄O₂.₃ on 4H-SiC", "family": "amorphous insulators on GaN and silicon carbide", "design": {"channel": "4H-SiC", "host": "Nb", "guest": "Zr", "share": 0.4, "nitrogen": 0}, "what": "one cell of amorphous Nb₀.₆Zr₀.₄O₂.₃", "formula": "Nb18Zr12O69", "method": "Quenched from the melt with the learned potential PET-MAD, which also gave the vibrations, and relaxed with its cell in r²SCAN (our DFT code). The gap with vibrations is from one snapshot, so its difference from the gap at rest is noisy. A gap is at Γ. It passes over one filled level for every 20 anions, and up to as many empty ones that are spread over fewer than ten atoms. Our DFT code is version 0.2.0, and VASP is version 6.6.1, in our patched build r10. PET-MAD gives forces in two ways, as the gradient of its energy and by a quicker direct prediction, which needn't agree with it. This cell was quenched with the gradient, and the glasses in the method's own check against measurements with the direct forces. The optical permittivity is from r²SCAN in VASP.", "check_against_measurements": {"summary": "Barriers for holes were compared with 18 photoemission values from three groups, mostly of simple oxides on GaN. A change of insulator within one group's values was 0.63 eV off, against 1.03 eV for predicting no change, but among the metal oxides alone it was hardly better than predicting no change. Barriers for electrons failed the same check (1.6 eV off, no better than no change), and oxynitrides, the interface's own dipole and the other properties are unchecked.", "properties": {"barrier for holes": {"bar": "missed, with an error in a change of 0.63 eV, where 0.5 was allowed and predicting no change gives 1.03", "least_change_taken_as_resolved": "0.65 eV"}}, "failed": {"barrier for electrons": "an error in a change of 1.63 eV, against a bar of 0.50 and 1.60 for predicting no change"}}, "known_limit": "Against 12 measured cases on GaN and SiC, ten of this method's conduction edges were within about 0.8 eV, as often high as low. MgO's was about 3 eV too low, and that of an oxide of Al and Ti 1.5 eV too high. So a change in the barrier for electrons between insulators was no better than predicting none.", "caveats": ["By our own rule, a cell is partly crystallised if its cations' strongest Bragg peak is over half a perfect crystal's. Glassy ones have 0.15 to 0.4 of it, and some lie between.", "The hybrid's gaps of these glasses can miss those of real films by about 2 eV either way. Silica's is 9.9 eV against a measured 8.9 (Afanas'ev and Stesmans, 2000), and MgO's barriers on GaN are 2.3 eV for holes and 0.1 for electrons, against a measured 1.2 and 2.8 (Supardan and colleagues, 2019)."], "quench_ps": 14.4, "partly_crystallised": false, "density_g_cm3": 4.236, "optical_permittivity_zz": 4.206, "gap_ev": {"r2scan": 3.527, "hse06": 4.55, "dielectric_dependent_pbe0": 5.205, "dielectric_dependent_pbe0_with_vibrations": 5.045}, "cations": {"Nb": {"anions_around": 5.389, "median_bond_angstrom": 1.946}, "Zr": {"anions_around": 6.5, "median_bond_angstrom": 2.111}}, "largest_force_left_ev_angstrom": 0.029, "structure_from_learned_potential": {"lattice_angstrom": [[11.492, 0.0, 0.0], [0.0, 11.492, 0.0], [0.0, 0.0, 11.492]], "sites_fractional": [["Nb", 0.6777, 0.8814, 0.3096], ["Nb", 0.6114, 0.9945, 0.8381], ["Nb", 0.4139, 0.2478, 0.696], ["Zr", 0.2543, 0.4623, 0.7988], ["Zr", 0.68, 0.2553, 0.2012], ["O", 0.4252, 0.9887, 0.5014], ["O", 0.8977, 0.2357, 0.5536], ["Nb", 0.3988, 0.2903, 0.1422], ["O", 0.2752, 0.8202, 0.5753], ["O", 0.6578, 0.747, 0.189], ["O", 0.1963, 0.5675, 0.35], ["O", 0.7146, 0.9215, 0.9613], ["O", 0.432, 0.8399, 0.0608], ["Nb", 0.2107, 0.7563, 0.7023], ["O", 0.9784, 0.4568, 0.048], ["O", 0.7474, 0.0889, 0.8053], ["O", 0.3114, 0.6102, 0.7152], ["O", 0.3167, 0.637, 0.152], ["O", 0.6262, 0.9585, 0.6554], ["O", 0.0775, 0.668, 0.1457], ["O", 0.9102, 0.5546, 0.8621], ["O", 0.6121, 0.9618, 0.1856], ["Nb", 0.0556, 0.209, 0.9127], ["O", 0.6882, 0.1832, 0.5958], ["Zr", 0.4491, 0.0195, 0.1234], ["O", 0.1592, 0.5794, 0.9171], ["Zr", 0.6742, 0.5184, 0.67], ["Zr", 0.4759, 0.6939, 0.7769], ["O", 0.5477, 0.6582, 0.6157], ["O", 0.1944, 0.8407, 0.0286], ["O", 0.8165, 0.6203, 0.6199], ["O", 0.1314, 0.0667, 0.9216], ["O", 0.3655, 0.9518, 0.2694], ["O", 0.6656, 0.5069, 0.485], ["O", 0.9739, 0.6962, 0.3903], ["Zr", 0.5255, 0.4462, 0.9506], ["Zr", 0.5504, 0.654, 0.4393], ["O", 0.8606, 0.6614, 0.0795], ["O", 0.4218, 0.6094, 0.9376], ["O", 0.8938, 0.2708, 0.8969], ["Zr", 0.8335, 0.605, 0.4375], ["O", 0.0781, 0.6671, 0.6668], ["O", 0.5265, 0.8268, 0.3834], ["O", 0.0424, 0.3928, 0.2847], ["Nb", 0.5845, 0.0662, 0.552], ["Nb", 0.0189, 0.6193, 0.9964], ["Zr", 0.8039, 0.4196, 0.9325], ["O", 0.3259, 0.151, 0.1024], ["Nb", 0.3628, 0.554, 0.288], ["O", 0.6321, 0.3055, 0.3607], ["O", 0.993, 0.7634, 0.9237], ["Nb", 0.9567, 0.3379, 0.1637], ["O", 0.5948, 0.5665, 0.815], ["O", 0.2851, 0.3689, 0.647], ["O", 0.7929, 0.3583, 0.1067], ["O", 0.5628, 0.3808, 0.6459], ["O", 0.3208, 0.7839, 0.8415], ["Zr", 0.1431, 0.2596, 0.6444], ["Zr", 0.9599, 0.5394, 0.6931], ["O", 0.1955, 0.8221, 0.3479], ["O", 0.0865, 0.4213, 0.7083], ["O", 0.1099, 0.2617, 0.4739], ["O", 0.5533, 0.839, 0.8202], ["O", 0.8658, 0.2629, 0.2986], ["O", 0.5104, 0.1261, 0.7425], ["Nb", 0.9621, 0.3175, 0.4317], ["O", 0.0362, 0.2222, 0.0844], ["Nb", 0.1113, 0.6936, 0.3064], ["O", 0.1707, 0.3089, 0.8771], ["O", 0.4129, 0.3682, 0.8181], ["O", 0.5241, 0.5723, 0.2701], ["O", 0.8271, 0.9029, 0.2368], ["O", 0.3425, 0.385, 0.2638], ["O", 0.4626, 0.2231, 0.5283], ["O", 0.9393, 0.465, 0.502], ["O", 0.4373, 0.479, 0.4493], ["O", 0.517, 0.0475, 0.9588], ["O", 0.5587, 0.3551, 0.1095], ["Nb", 0.7307, 0.613, 0.1521], ["Nb", 0.3317, 0.7349, 0.0115], ["Nb", 0.3626, 0.8723, 0.4079], ["O", 0.7167, 0.7348, 0.4125], ["O", 0.0112, 0.1787, 0.7435], ["O", 0.9491, 0.9728, 0.0184], ["O", 0.2787, 0.1576, 0.6936], ["O", 0.6552, 0.3489, 0.8859], ["O", 0.3628, 0.3909, 0.0231], ["O", 0.7953, 0.5331, 0.2818], ["Nb", 0.0828, 0.905, 0.933], ["Nb", 0.8004, 0.9734, 0.0853], ["O", 0.8115, 0.4061, 0.7229], ["Nb", 0.5442, 0.3663, 0.481], ["O", 0.5213, 0.1674, 0.1991], ["Zr", 0.8239, 0.2193, 0.7192], ["O", 0.7667, 0.1252, 0.1149], ["O", 0.6667, 0.0103, 0.4174], ["O", 0.6715, 0.5335, 0.0209], ["O", 0.1225, 0.882, 0.7755], ["O", 0.3767, 0.6873, 0.4018]]}, "structure_after_r2scan": {"lattice_angstrom": [[11.62, -0.263, -0.145], [-0.263, 11.374, 0.13], [-0.145, 0.13, 11.49]], "sites_fractional": [["Nb", 0.6795, 0.9043, 0.3364], ["Nb", 0.6099, 0.0022, 0.8379], ["Nb", 0.4189, 0.2582, 0.704], ["Zr", 0.2677, 0.4695, 0.8067], ["Zr", 0.6894, 0.2455, 0.2029], ["O", 0.4166, 0.0044, 0.4935], ["O", 0.8937, 0.2149, 0.5371], ["Nb", 0.4142, 0.2821, 0.1472], ["O", 0.2721, 0.8349, 0.5766], ["O", 0.7706, 0.7773, 0.1412], ["O", 0.1962, 0.5617, 0.3507], ["O", 0.718, 0.9361, 0.9586], ["O", 0.4228, 0.828, 0.055], ["Nb", 0.2065, 0.7625, 0.7006], ["O", 0.0028, 0.4359, 0.0394], ["O", 0.7459, 0.0959, 0.7944], ["O", 0.3024, 0.6192, 0.7056], ["O", 0.309, 0.6207, 0.1465], ["O", 0.6163, 0.9715, 0.6512], ["O", 0.0523, 0.6564, 0.1518], ["O", 0.9437, 0.5386, 0.8459], ["O", 0.6085, 0.9265, 0.1931], ["Nb", 0.0585, 0.2079, 0.908], ["O", 0.6779, 0.2084, 0.5879], ["Zr", 0.4553, 0.0087, 0.122], ["O", 0.1674, 0.5938, 0.9228], ["Zr", 0.6715, 0.5191, 0.6937], ["Zr", 0.4707, 0.6995, 0.7718], ["O", 0.5486, 0.6543, 0.6231], ["O", 0.1868, 0.8253, 0.0276], ["O", 0.8165, 0.6168, 0.6212], ["O", 0.1158, 0.0594, 0.9175], ["O", 0.3706, 0.9356, 0.2657], ["O", 0.6642, 0.5099, 0.4937], ["O", 0.9735, 0.6842, 0.3985], ["Zr", 0.5274, 0.4614, 0.9601], ["Zr", 0.5423, 0.66, 0.4465], ["O", 0.8388, 0.5746, 0.025], ["O", 0.3962, 0.5934, 0.9168], ["O", 0.8987, 0.2584, 0.8906], ["Zr", 0.8197, 0.6063, 0.4378], ["O", 0.075, 0.6736, 0.6531], ["O", 0.5281, 0.8375, 0.4186], ["O", 0.0427, 0.3821, 0.2793], ["Nb", 0.5694, 0.0827, 0.5516], ["Nb", 0.0248, 0.6082, 0.9942], ["Zr", 0.8319, 0.4129, 0.9227], ["O", 0.3377, 0.1423, 0.103], ["Nb", 0.3583, 0.5483, 0.2898], ["O", 0.6208, 0.3141, 0.3518], ["O", 0.9728, 0.7517, 0.9348], ["Nb", 0.9611, 0.3189, 0.1564], ["O", 0.5945, 0.5932, 0.829], ["O", 0.2982, 0.3801, 0.6549], ["O", 0.8022, 0.3468, 0.0959], ["O", 0.5575, 0.3893, 0.6535], ["O", 0.3179, 0.7875, 0.8389], ["Zr", 0.1537, 0.2687, 0.6445], ["Zr", 0.9673, 0.5333, 0.6745], ["O", 0.1903, 0.8157, 0.3459], ["O", 0.101, 0.4301, 0.7002], ["O", 0.1076, 0.2702, 0.4769], ["O", 0.5474, 0.8476, 0.8195], ["O", 0.8613, 0.257, 0.2944], ["O", 0.5124, 0.1341, 0.7486], ["Nb", 0.9602, 0.3142, 0.4271], ["O", 0.036, 0.2038, 0.0811], ["Nb", 0.1049, 0.6839, 0.3107], ["O", 0.1769, 0.3137, 0.8773], ["O", 0.4208, 0.3726, 0.8285], ["O", 0.5125, 0.5963, 0.2772], ["O", 0.8234, 0.9405, 0.2832], ["O", 0.3572, 0.3787, 0.2653], ["O", 0.4578, 0.2315, 0.5348], ["O", 0.9291, 0.4591, 0.4946], ["O", 0.44, 0.4784, 0.4514], ["O", 0.5228, 0.0479, 0.9628], ["O", 0.572, 0.3418, 0.0985], ["Nb", 0.7387, 0.6196, 0.136], ["Nb", 0.3191, 0.7219, 0.0036], ["Nb", 0.3602, 0.8713, 0.4121], ["O", 0.711, 0.7389, 0.4019], ["O", 0.0184, 0.1881, 0.7367], ["O", 0.9481, 0.9522, 0.042], ["O", 0.2822, 0.164, 0.6987], ["O", 0.6682, 0.4022, 0.8782], ["O", 0.3723, 0.3873, 0.0331], ["O", 0.7826, 0.5417, 0.2758], ["Nb", 0.0708, 0.8939, 0.9417], ["Nb", 0.7977, 0.9524, 0.098], ["O", 0.8173, 0.3987, 0.717], ["Nb", 0.5507, 0.3709, 0.4802], ["O", 0.5321, 0.1527, 0.2025], ["Zr", 0.8271, 0.2183, 0.7012], ["O", 0.7626, 0.1078, 0.1262], ["O", 0.652, 0.044, 0.4145], ["O", 0.5976, 0.5855, 0.0689], ["O", 0.113, 0.8697, 0.7876], ["O", 0.3714, 0.6905, 0.4077]]}, "run_times": ["r²SCAN and HSE06 on the channel's crystal in our DFT code (8 atoms): 8 s on 16 vCPUs (Intel Xeon).", "melt and quench of the insulator on the channel with PET-MAD, 10 runs (279 atoms): 775 to 1,324 s each on 16 vCPUs (AMD EPYC, Intel Xeon).", "r²SCAN relaxation of the stack in our DFT code, 10 runs (375 atoms): 200 to 402 s each on 16 vCPUs (AMD EPYC, Intel Xeon).", "melt, quench and vibrations of the glass with PET-MAD, on its energy's gradient, 6 runs (99 atoms): 1,923 to 4,288 s each on 4 vCPUs (AMD EPYC, Intel Xeon).", "r²SCAN relaxation of the glass in our DFT code, 6 runs (99 atoms): 137 to 793 s each on 16 vCPUs (AMD EPYC).", "levels of the glass in our DFT code, once with HSE06 and twice with dielectric-dependent PBE0, 6 runs (99 atoms): 227 to 463 s each on 16 vCPUs (AMD EPYC)."]}